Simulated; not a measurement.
{"formula": "Sr2IrO4", "space_group": "I4_1/acd", "property": "surface energy and work function", "of": {"face": "(0 0 1)", "termination": "O, with Sr at 0.13 Å beneath it as cut"}, "method": {"name": "r²SCAN on a slab", "program": "dft", "known_error": "In our r²SCAN tests on four faces of Fe and Ni, work functions were 0.25 to 1.0 eV too low, and Fe's mean surface energy matched measurement; other magnets' are untested."}, "notes": ["The slab was started in the crystal's magnetic order, and no other was tried at the face.", "The surface stress is rough: in our test on one face of a metal, it went from 0.8 to 1.9 N/m with the mesh and the thickness.", "The moments are sizes, for each element's outermost atoms, however deep those lie. Each is within a sphere whose radius is about 0.4 of its atom's shortest bond, so a change in that bond at the face changes the value by that alone.", "The cut breaks 13.4 Sr–O (2.48 Å) bonds per nm², for the two new faces together.", "The slab is bare and stoichiometric. A learned potential (PET-OMat) chose its cut and starting positions, from which r²SCAN relaxed it. A reconstruction may have been missed, and no other thickness was tried.", "The values leave out spin–orbit coupling.", "The remaining notes are on the crystal's structure and ground state.", "Without a U, r²SCAN can turn an insulating oxide or halide with moments into a metal.", "The magnetic orders were compared without spin–orbit coupling, which is strong on Ir, and can change which is lowest.", "r²SCAN can give a metal moments that are too large, or that the real one lacks, and can choose the wrong order."], "caution": "The crystal's structure or ground state is in some doubt; see the notes after the results.", "values": {"surface_energy_J_per_m2": 0.68, "work_function_eV": 2.25, "tensile_surface_stress_averaged_over_directions_N_per_m": 1.8, "outer_atoms_move_out_from_slab_middle_A": {"O": -0.01}, "moment_within_spheres_of_topmost_atoms_μB": {"Ir": 0.42}, "their_moment_within_spheres_in_the_crystal_μB": {"Ir": 0.47}}, "structure": {"origin_choice": 2, "cell": {"a": 5.473, "c": 25.933}, "sites": [["Sr", "16d", 0, 0.25, 0.0503], ["Ir", "8a", 0, 0.25, 0.375], ["O", "16d", 0, 0.25, 0.2952], ["O", "16f", 0.1958, 0.4458, 0.125]], "relaxed_in": "r²SCAN", "starting_structure": "a measured one from the Crystallography Open Database", "slab": {"atoms": 28, "thickness_A": 13.0, "surface_cell": {"a": 5.47, "b": 5.47, "gamma": 90.0}}}, "ground_state": {"method": "r²SCAN", "program": "dft", "energy_above_hull_meV_per_atom": 7, "magnetic_order": "ferromagnetic", "kind_of_order_is_decided_in_this_method": false}, "notes_on_the_results": {"notes": ["The remaining notes are on the crystal's structure and ground state.", "The magnetic order is undecided, since the lowest states are too close to rank with confidence.", "The Ir ions lie on a symmetry axis and, by a rough count from the net moment, may have their d level partly filled. Uniform strains that split it led to no clearly lower state, but no run started from a Jahn–Teller distortion that alternates from ion to ion. So r²SCAN could have missed a gap that needs such a distortion, or an order of the orbitals or charges.", "The ground state's Fermi level lies about 0.7 eV below a gap of about 0.8 eV, with 4 holes between them for every 28 atoms.", "Spin–orbit coupling takes the ground state's largest spin moment from 0.45 to 0.09 μB."]}, "run_times": {"this_property": ["The learned potential PET-OMat, first guess at the structure, which DFT may not use (28 atoms): 11 s on 4 vCPUs (AMD EPYC).", "The learned potential PET-OMat, screening and relaxations of candidate slabs, 4 runs: from 92 s (at most 96 atoms, 1 face) to 6.3 min (at most 160 atoms, 7 faces) on 16 vCPUs (AMD EPYC), summing to 14 min.", "r²SCAN relaxation in a fixed cell, 5 runs (spin-polarised, cell with vacuum): from 3.3 min (28 atoms, 49 k-points, 5 steps) to 2.1 h (84 atoms, 21 k-points, 9 steps) on 16 vCPUs, summing to 4.5 h.", "r²SCAN single point, 5 runs (spin-polarised): from 2.1 min (28 atoms, 500 k-points) to 10 min (56 atoms, 40 k-points, cell with vacuum) on 16 vCPUs, summing to 28 min.", "r²SCAN single point, 2 runs (84 atoms, 40 k-points, spin-polarised, cell with vacuum): 19 to 24 min each on 32 vCPUs.", "r²SCAN single point with band energies (56 atoms, 40 k-points, bands at 22 k-points, spin-polarised, cell with vacuum): 16 min on 16 vCPUs (AMD EPYC).", "Together these used 111 vCPU-hours.", "These runs were for 4 cuts of its faces together."]}}